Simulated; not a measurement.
{"formula": "Ag2In2Se3S", "space_group": "C2", "property": "point defect", "of": {"defect": "Cr on In's site"}, "method": {"name": "HSE06 supercell at one k-point, with the atoms held where r²SCAN+rVV10 left them after a search in PBEsol, and corrected for its size", "program": "VASP 6.6.1, with our DFT code for the band gap and the permittivities, and pydefect 0.10.1 for the correction", "known_error": "Twelve levels of V to Ni in five semiconductors, none an oxide or halide, lay 0.2 eV too near the valence band on average and up to 0.75."}, "notes": ["Charges from +3 to −3 were calculated, in a supercell of 48 atoms whose images lie 11.3 Å apart. There, at one mean-value k-point, away from Γ, VASP relaxed 37 defect structures with PBEsol, and then, with r²SCAN+rVV10, the best at each charge that the defect held. A relaxation stops, often at its first step in the second functional, once it is predicted to gain under 4 meV more in the first or 8 meV in the second, and that gain is counted. One that runs out of steps may have up to 50 meV left. The size correction (after Kumagai and Oba) uses a static permittivity of 10.5 to 11.5 by axis.", "Where Cr has a partly filled d or f shell, its levels are less sure, since its structures and spins are r²SCAN's, and a hybrid too can misplace such a shell.", "Only the nearest neighbours are listed, so longer bonds may be left out.", "The remaining notes are on the crystal's structure and ground state.", "r²SCAN+rVV10 puts Cu's and Ag's filled d levels too high, so such a compound's gap is typically 0.6 to 1.1 eV too narrow, and can close."], "caution": "Some of these results are doubtful; see the notes after them.", "values": {"host_band_gap_eV": 1.17, "stable_charges": [1, 0, -1], "transition_levels": [{"charges": "+1/0", "above_valence_band_eV": 0.11, "below_conduction_band_eV": 1.06}, {"charges": "0/-1", "above_valence_band_eV": 1.02, "below_conduction_band_eV": 0.15}]}, "structure": {"cell": {"a": 13.032, "b": 6.131, "c": 5.966, "beta": 117.44}, "sites": [["Ag", "4c", 0.1118, 0, 0.8065], ["In", "4c", 0.1266, 0.5084, 0.3721], ["Se", "2a", 0, 0.7637, 0], ["Se", "4c", 0.2403, 0.2386, 0.2365], ["S", "2b", 0, 0.292, 0.5]], "relaxed_in": "r²SCAN+rVV10", "starting_structure": "a calculated one, made by putting other elements into a structure from the Materials Project or the Crystallography Open Database and relaxing it with the learned potential PET-OMat"}, "ground_state": {"method": "r²SCAN+rVV10", "program": "our DFT code", "energy_above_hull_meV_per_atom": 2, "magnetic_order": "none"}, "notes_on_the_results": {"notes": ["VASP then ran HSE06 on three of the defect's structures and on the perfect cell, with the atoms held. Those are the states that were stable in r²SCAN or might become so, and the hybrid hasn't tested any other charge. The valence-band top is the perfect cell's highest level, moved by r²SCAN's step from its k-point to the true top, and the gap of 1.2 eV is HSE06's by our DFT code.", "As the Fermi level rises through the gap, the defect's charge goes from +1 to 0, then −1. (+1/0) lies 0.11 eV above the valence-band top and 1.06 eV below the conduction-band bottom. (0/−1) lies 1.02 eV above the valence-band top and 0.15 eV below the conduction-band bottom.", "Counting from the valence-band top, the study from r²SCAN+rVV10's energies, in the same gap, has (+1/0) at 0.49 eV.", "At a charge of +1, with two unpaired electrons and 76% of the atoms' spin on one Cr, it has 1 S at 2.23 Å and 3 Se at 2.38 Å, where In had 1 S at 2.50 Å and 3 Se at 2.59 Å. At a charge of 0, with three unpaired electrons and 88% of the atoms' spin on one Cr, it has 1 S at 2.29 Å and 3 Se at 2.44 Å, where In had 1 S at 2.50 Å and 3 Se at 2.59 Å. At a charge of −1, with four unpaired electrons and 93% of the atoms' spin on one Cr, it has 1 S at 2.33 Å and 3 Se at 2.46 to 2.53 Å, where In had 1 S at 2.50 Å and 3 Se at 2.59 Å.", "The level (+1/0) lies so near the valence-band top that the charge +1 may not be stable."]}, "run_times": {"this_property": ["Our DFT code, r²SCAN single point, 2 runs (8 atoms): 6 s (50 k-points) and 24 s (200 k-points) on 4 vCPUs (AMD EPYC).", "Our DFT code, r²SCAN single point with band energies (8 atoms, 135 k-points, bands at 179 k-points): 15 s on 16 vCPUs (AMD EPYC).", "Our DFT code, r²SCAN single point with band energies, 2 runs (8 atoms): 18 s (135 k-points, bands at 5 k-points) and 23 s (5×5×5 k-mesh, bands at 4 k-points) on 4 vCPUs (AMD EPYC).", "Our DFT code, HSE06 single point (8 atoms, 75 k-points): 78 s on 16 vCPUs (AMD EPYC).", "Our DFT code, r²SCAN DFPT Γ-point phonons, permittivity and Born charges with their ground state (8 atoms, 200 k-points, further k-points of its own for the field's response): 2.3 min on 16 vCPUs (AMD EPYC).", "pydefect, finite-size charge corrections, 41 runs: 2 to 4 s each on 4 vCPUs (AMD EPYC), summing to 1.9 min.", "Its runs, timed or not, include those on the perfect crystal, and the semilocal search for the defect's structures."]}}